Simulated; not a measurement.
{"formula": "ReBe22", "space_group": "Fd-3m", "property": "optical response and colour of a metal", "method": {"name": "r²SCAN", "program": "dft", "known_error": "In our tests on 21 metals, its reflectance near 633 nm missed the measured one by 4 percentage points in the median, but by 19 to 28 in copper, TiN and AuAl₂, and in an earlier test by 38 in VN."}, "notes": ["The spectrum is that of independent particles, without local fields or spin–orbit coupling. The free electrons' damping isn't calculated, but taken as 0.1 eV. The transitions between bands are smeared by 0.1 eV, and their lifetimes, which would smooth peaks and dips, are left out.", "A reflectance is a flat surface's at normal incidence, and the colour is that of its mirror reflection in daylight. They and ε are means over polarisations. The film is free-standing and has that mean ε, and the sunlight is AM1.5G. The sphere is far smaller than the wavelength, and a value for a range is a mean over photon energy. The dip is the lowest clear local minimum from 390 to 750 nm, and its place is only rough.", "The lowest plasmon is taken as the first energy at which ε₁ rises through zero with an ε₂ under 2, or under 5 if that zero is sharp."], "values": {"unscreened_plasma_energy_of_free_electrons_eV": 3.78, "lowest_plasmon_eV": null, "interband_onset_eV": null, "reflectance_percent": {"450 nm": 47, "550 nm": 54, "633 nm": 55, "650 nm": 56}, "permittivity_at_633_nm": {"ε1": 0.48, "ε2": 22}, "dip_in_reflectance": {"wavelength_nm": 580, "reflectance_percent": 51}, "interband_ε2": {"0.5 eV": 60, "0.75 eV": 34, "1 eV": 28, "1.25 eV": 29, "1.5 eV": 25, "2 eV": 20, "3 eV": 17, "5 eV": 11}, "colour_CIELAB": {"L*": 78, "a*": -4, "b*": 5, "C*": 6}, "sunlight_absorbed_by_an_opaque_piece_percent": 43, "daylight_through_a_10_nm_film_percent": 21, "absorption_of_a_small_sphere_in_water_um2_per_um3": {"400 to 700 nm": 13, "700 to 1350 nm": 5.0}, "mean_interband_ε2_from_800_to_2500_nm": 32}, "structure": {"origin_choice": 2, "cell": {"a": 11.484}, "sites": [["Re", "8a", 0.125, 0.125, 0.125], ["Be", "16c", 0, 0, 0], ["Be", "16d", 0.5, 0.5, 0.5], ["Be", "48f", 0.4898, 0.125, 0.125], ["Be", "96g", 0.0595, 0.0595, 0.3243]], "relaxed_in": "r²SCAN", "starting_structure": "a calculated one from the Materials Project"}, "ground_state": {"method": "r²SCAN", "program": "dft", "energy_above_hull_meV_per_atom": 0, "magnetic_order": "none"}, "notes_on_the_results": {"notes": ["The mean ε₁ first rises through zero at 1.02 eV, but with an ε₂ of 29 that is too damped to count as a plasmon. The mean ε has no plasmon up to 20 eV.", "The mean ε₂ of the transitions between bands is already over 1 at 0.3 eV, the lowest energy that is looked at, so no onset is given.", "The absorption of a small sphere of it in water has no strong, clear peak between 0.5 and 5 eV, but rises to 50 μm² per μm³ by 5 eV. The sphere's plasmon needs ε₁ near −3.5 and a small ε₂."]}, "run_times": {"this_property": ["r²SCAN single point with independent-particle optics (46 atoms, 6×6×6 k-mesh, 146 empty bands): 2.6 min on 16 vCPUs (AMD EPYC)."]}}